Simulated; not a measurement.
{"formula": "HfP2O7", "space_group": "Pa-3", "property": "elastic stiffness", "method": {"name": "r²SCAN, from the stresses under strains of about 1% with the atoms relaxed, at 0 K", "program": "dft", "known_error": "In our tests of r²SCAN on semiconductors and insulators without moments, the bulk modulus was typically 6% from the measured one (167 crystals), and the shear modulus 4%, mostly too high (57)."}, "notes": ["The constants are the independent ones, in Voigt's notation.", "The first three moduli are a polycrystal's, as Hill's means of Reuss's and Voigt's bounds, and they give the sound speeds and the Debye temperature. The hydrostatic bulk modulus is a single crystal's, in the limit of zero pressure. The minimum conductivity is Cahill's estimate of what vibrations alone would carry in the same solid fully disordered, at high temperature, and isn't the crystal's.", "An elastically stable crystal can still have unstable vibrations.", "The values leave out spin–orbit coupling.", "The remaining notes are on the crystal's structure and ground state.", "The gap in r²SCAN is typically 20 to 30% too narrow, by our tests."], "caution": "The crystal's structure or ground state is in some doubt; see the notes after the results.", "structure": {"cell": {"a": 8.427}, "sites": [["Hf", "4a", 0, 0, 0], ["P", "8c", 0.3922, 0.3922, 0.3922], ["O", "4b", 0.5, 0.5, 0.5], ["O", "24d", 0.0572, 0.7228, 0.4205]], "relaxed_in": "r²SCAN", "starting_structure": "a calculated one from the Materials Cloud three-dimensional crystals database, as copied in the data set Massive Atomic Diversity"}, "values": {"bulk_modulus_GPa": 141, "shear_modulus_GPa": 54.4, "young_modulus_GPa": 145, "poisson_ratio": 0.33, "elastically_stable": true, "elastic_constants_GPa": {"C11": 250, "C12": 86.4, "C44": 41.2}, "density_g_per_cm3": 3.91, "hydrostatic_bulk_modulus_GPa": 141, "bulk_modulus_bounds_GPa": [141, 141], "shear_modulus_bounds_GPa": [51.4, 57.4], "universal_anisotropy_index": 0.58, "bulk_over_shear_modulus": 2.59, "young_moduli_along_x_y_z_GPa": [205, 205, 205], "linear_compressibilities_along_x_y_z_per_TPa": [2.37, 2.37, 2.37], "longitudinal_sound_speed_km_per_s": 7.39, "transverse_sound_speed_km_per_s": 3.73, "mean_sound_speed_km_per_s": 4.18, "debye_temperature_K": 505, "minimum_lattice_thermal_conductivity_W_per_m_K": 1.4}, "measured": ["Measured: density 4.278 g/cm³ (X-ray)."], "ground_state": {"method": "r²SCAN", "program": "dft", "energy_above_hull_meV_per_atom": 18, "magnetic_order": "none"}, "notes_on_the_results": {"notes": ["The remaining notes are on the crystal's structure and ground state.", "The crystal lies 18 meV per atom above another structure of this formula, one from the Materials Project in space group P2_1/c."]}, "run_times": {"this_property": ["r²SCAN relaxation in a fixed cell for the elastic constants, 3 runs (40 atoms, 32 k-points): from 12 s (4 steps) to 43 s (6 steps) on 16 vCPUs (AMD EPYC), summing to 92 s."]}}